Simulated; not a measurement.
{"formula": "La2PtP", "space_group": "R-3m", "property": "plasma frequency and Fermi velocity", "method": {"name": "r²SCAN+rVV10", "program": "The DFT code and BoltzTraP2 26.3.1", "known_error": "In our tests on 28 metals, its plasma frequencies missed the measured ones by 13% in the median and were mostly too high, most of all in the magnets Fe and FeSn, at 1.7 and 2.6 times the measured."}, "notes": ["BoltzTraP2 interpolated the bands from 213 irreducible k-points. The sums over the Fermi surface are at 300 K, without spin–orbit coupling. The plasma frequency is Drude's, unscreened. All electrons are taken to have one mean free path λ, which isn't calculated. Correlations that make electrons heavier are left out."], "values": {"plasma_frequency_eV": 3.49, "rms_fermi_velocity_1e5_m_per_s": 4.16, "resistivity_times_mean_free_path_1e-16_ohm_m2": 17.9, "lowest_plasma_frequency_eV": 3.14, "highest_plasma_frequency_eV": 4.1, "resistivity_times_mean_free_path_along_best_axis_1e-16_ohm_m2": 13.6, "resistivity_times_mean_free_path_along_worst_axis_1e-16_ohm_m2": 21.2}, "structure": {"cell": {"a": 4.188, "c": 21.415}, "sites": [["La", "6c", 0, 0, 0.2494], ["Pt", "3a", 0, 0, 0], ["P", "3b", 0, 0, 0.5]], "relaxed_in": "r²SCAN+rVV10", "starting_structure": "a calculated one from the Alexandria database"}, "ground_state": {"method": "r²SCAN+rVV10", "program": "dft", "energy_above_hull_meV_per_atom": 122, "magnetic_order": "none"}, "notes_on_the_results": {"notes": ["The plasma frequency is 3.14 eV in the ab plane and 4.10 along c, with a root mean square of 3.49. On their own k-mesh, these sums have 0.73 states per eV and atom at the Fermi level.", "The resistivity times λ is 21.2 × 10⁻¹⁶ Ω m² in the ab plane and 13.6 along c, with a harmonic mean of 17.9."]}, "run_times": {"this_property": ["r²SCAN+rVV10 single point with band energies, 2 runs (4 atoms, 500 k-points): 10 s (bands at 98 k-points) and 11 s (bands at 213 k-points) on 4 vCPUs (AMD EPYC).", "r²SCAN+rVV10 single point with band energies (4 atoms, 500 k-points, bands at 320 k-points): 6 s on 16 vCPUs (AMD EPYC).", "BoltzTraP2, band interpolation and Boltzmann transport, 2 runs (4 atoms, 2 bands): 4 s (213 irreducible k-points) and 5 s (98 irreducible k-points) on 4 vCPUs (Intel Xeon).", "Together these used 3.6 vCPU-minutes."]}}